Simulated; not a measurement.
{"step": "Ni(CH2CHCH2)(Cp)* → Ni(Cp)* + CH2CHCH2*", "covered_by": "H*, 10 in the cell, or 10.7 a nm²", "abbreviations": {"Cp": "cyclopentadienyl, C5H5"}, "face": "NiAl(110)", "about": "Part of a network of reactions for the thermal atomic layer deposition of NiAl on itself. The slab was cut from the crystal at rev-vdW-DF2's lattice (a = 2.881 Å), and is 6.2 Å thick, with its lowest 50% of atoms held and Al and Ni outermost. In rev-vdW-DF2 it had the lowest surface energy of 8 endings of 5 low-index faces that aren't polar, each in its smallest cell, at chemical potentials midway between those of the film's equilibria with its two neighbouring solids. In rev-vdW-DF2's tests of this slab with Cl, CO and an adatom, a finer k-mesh than the energies' moved an energy of adsorption by up to 0.02 eV (1.2%), a wider cell (where the site was the same) by 0.01 eV (1.1%), and more held layers by 0.04 eV (2.9%), where the percentages are of those energies' mean size.", "method": "Plane-wave PAW DFT in our DFT code. rev-vdW-DF2 made the structures and vibrations, from starts that learned potentials proposed, and r²SCAN+rVV10, optB88-vdW and RPBE are single points on those structures. optB88-vdW is close kin to rev-vdW-DF2, so their agreement shows little. RPBE has no dispersion, so it binds large fragments too weakly, to the slab and to each other. A star marks what is adsorbed. Energies are electronic, with no zero-point energy unless they say so. PET-MAD ran with D3 dispersion. The slab is Al32Ni32, with its lowest 32 atoms held, in a cell of 0.94 nm² by 27.5 Å, with a dipole correction. Its k-mesh is 2×2 shifted for structures and 3×3 for energies, which are extrapolated from a Gaussian smearing of 0.2 eV. Each energy had a search for lower electronic states. rev-vdW-DF2's also tested for a magnet, and the other methods have spin only where it found one. In a bond or a structure the slab's atoms are marked (s) and the layer's (l), and z is from the slab's highest atom under the layer alone. Atoms count as bonded within 1.22 times the sum of their covalent radii plus 0.1 Å, and hollows of different stacking aren't told apart. Wavenumbers are with the slab held still, so by the reduced mass the stretch of a bond to one of its atoms is too low, by up to about half where that atom is much the lighter. The layer is held still too, so the stretch of a heavy atom's bond to one of its light atoms can be several times too low. The layer's copies are spectators, and whatever the equation names is added to them. Every structure has that same count, which stay whole on the slab but are arranged anew, and its energy is taken against the layer alone, as its own search arranged it, which needn't be the lowest way. What is added can squeeze the spectators into the rest of a small cell, which can cost more than on a wide face at this coverage. Only a metal atom that is added, bare or in a complex, may bond to spectators, and not if one of its ligands is their like. Any other bond to one counts as another species, and so as another step. Whether such a layer would form, or last at a process's temperature, isn't tested here. Each reactant and product is at its lowest found, in a cell of its own with the whole layer. But Ni(CH2CHCH2)(Cp)* was sought by landing the free molecule, so a lower form may lie behind a barrier. A path may pass through such a form, and the values still count from the given one.", "the_layer_alone_in_rev-vdW-DF2": {"copies_by_their_bonds": {"H to 1 Al and 2 Ni": 6, "H to 1 Al and 1 Ni": 4}}, "search": "The learned potential PET-MAD began 32 scans, tried tops in 32 further arrangements of the spectators, and refined the lowest. DFT tried 1 of its lowest paths, and a lower one may exist. Moves between sites, of the spectators too, are taken to be faster than the step.", "known_errors": ["Against 15 barriers of small molecules on Ru, Rh, Ir and NiAl, derived from measurements (three are those of functionals that match molecular beams, one of them RPBE), the mean absolute error was 0.41 eV (46% of the mean size) in rev-vdW-DF2, 0.50 (55%) in r²SCAN+rVV10, 0.35 (39%) in optB88-vdW and 0.16 (18%) in RPBE. On average rev-vdW-DF2 put the 7 from the gas 0.56 eV (77%) too low, the 5 splittings on the surface 0.29 eV (31%) too low and the 3 recombinations 0.28 eV (22%) too high. In rev-vdW-DF2, 29 differences between them of over 0.2 eV (0.87 on average) were 58% off, and 86% had the right sign. So rev-vdW-DF2 missed our pass mark (0.2 eV and 25%, with differences under 50% off and 85% right in sign). RPBE met it. Trends between faces are barely tested. No measured case had a halogen, a precursor or a large ligand, or was on Mo or a silicide.", "In all 26 whole reactions that were checked against tabulated enthalpies (of metal halides, carbonyls and RuO₄), all four methods put the way from the gaseous precursor to the film too far uphill, by a mean 1.6 to 1.9 eV a molecule (47% to 57% of the mean size). Their spread doesn't show this error, and how it's shared among the steps is unknown.", "That check is of clean faces. Among spectators only two values were checked, water's binding among O on Ru and CO's barrier to burning among O on Rh (with 0.44 of a layer, against the measured 0.5), and the mean absolute error was 0.18 eV (20% of the mean size) in rev-vdW-DF2, 0.33 (37%) in r²SCAN+rVV10, 0.18 (21%) in optB88-vdW and 0.27 (30%) in RPBE. These are too few for a pass.", "A lower arrangement may exist. A fragment that is no step's reactant has seldom had such a start.", "Of 161 random states and tops on covered faces, a search twice as long from another seed found one lower by over 0.1 eV for 29 (18%), by 1.12 eV at most, and only a higher one for 25. It found one for 1 of the 2 that had none.", "In 14 random cases with no spin in the narrower cells, VASP's r²SCAN+rVV10 gave the saddles' heights over their two ends within 0.008 eV of this program's on average (1.0% of their mean size), and 0.04 eV at worst."], "outcome": "The top is a saddle that was converged on DFT's forces, with a negative curvature along its mode. DFT relaxations from its two sides gave the structures before and after it. Those could stop at 0.05 eV/Å, so either may be a shelf and no true minimum. It's the highest point of a path of several stages, not all of which DFT followed. The reactants are still whole on both sides of this saddle, so it only changes how they're bound. A further search went on from there towards the products, and its top lies 0.16 eV lower in rev-vdW-DF2.", "top_above_the_reactants_eV": {"covered": {"rev-vdW-DF2": 0.88, "r²SCAN+rVV10": 0.86, "optB88-vdW": 0.79, "RPBE": 1.04, "range": "0.25 eV, 28% of their mean size (0.09 eV without RPBE)"}}, "top_above_the_free_molecule_eV": {"covered": {"rev-vdW-DF2": 0.32, "r²SCAN+rVV10": 0.25, "optB88-vdW": 0.11, "RPBE": 1.27, "range": "1.16 eV, 238% of their mean size (0.21 eV without RPBE)", "signs": "agree"}}, "rates": {"about": "By transition-state theory, at kT/h over the highest in free energy of the top and the two sides, with no tunnelling, diffusion or count of equivalent paths. Where two fragments meet, a constant is per site, and is to be multiplied by both coverages. The adsorbate's atoms vibrate harmonically on a rigid slab, with imaginary modes and those under 50 cm⁻¹ raised to that, which understates the entropy of what is loosely bound. They leave out the layer's own vibrations and the entropy of its arrangements. The products apart have no energy here, so no rise to them is counted.", "°C": [200, 300, 400], "forward": {"rev-vdW-DF2_zero_point_change_to_the_top_eV": -0.03, "rev-vdW-DF2_prefactor_over_the_top_at_300_°C_per_s": "1.2e+12", "log10_rate_constant_per_s": {"rev-vdW-DF2": [3.0, 4.6, 5.8], "r²SCAN+rVV10": [3.2, 4.8, 5.9], "optB88-vdW": [4.0, 5.4, 6.5], "RPBE": [1.3, 3.2, 4.6], "range": [2.7, 2.2, 1.9], "range_without_RPBE": [1.0, 0.8, 0.7]}}, "from_the_gas": {"about": "Of an ideal gas that is trapped at every collision, and then either leaves or takes this step, on 15 sites a nm². It assumes a free way to where the path begins, which may be a ready hole in the layer, so the real chance may be orders of magnitude lower.", "collisions_per_site_and_s_at_10_Pa": [6300.0, 5700.0, 5300.0], "log10_chance_per_collision_if_the_way_in_is_free": {"rev-vdW-DF2": [-8.5, -7.7, -7.1], "r²SCAN+rVV10": [-7.7, -7.0, -6.6], "optB88-vdW": [-6.3, -5.9, -5.5], "RPBE": [-18.6, -16.0, -14.2], "range": [12.3, 10.1, 8.7], "range_without_RPBE": [2.2, 1.8, 1.6]}}}, "in_rev-vdW-DF2": {"apart": {"Ni(CH2CHCH2)(Cp)*": "no bond to the slab"}, "along_the_path": {"before": {"eV_against_the_top_on_the_structures_mesh": -0.75, "parting_Ni1–C2_Å": 2.0, "bonded": "it lies clear of the slab"}, "top": {"eV_against_the_top_on_the_structures_mesh": 0.0, "parting_Ni1–C2_Å": 1.96, "bonded": "no bond to the slab; Ni to a spectator's H"}, "after": {"eV_against_the_top_on_the_structures_mesh": -0.43, "parting_Ni1–C2_Å": 2.01, "bonded": "Ni to 1 Ni; Ni to a spectator's H (×2)"}}, "at_the_top": {"bonds_to_the_slab_Å": "none, and the nearest contact is 2.70 Å", "own_bonds_Å": {"Ni1–C2": 1.96, "Ni1–C5": 2.34, "C2–C5": 1.45, "C5–C7": 1.36, "Ni1–C10": 2.17, "Ni1–C12": 2.17, "C10–C12": 1.42, "Ni1–C14": 2.11, "C12–C14": 1.43, "Ni1–C16": 2.14, "C14–C16": 1.44, "Ni1–C18": 2.18, "C10–C18": 1.43, "C16–C18": 1.42}, "bader_charge_e": 0.14, "bader_charges_e": {"Ni1": 0.6, "C2": -0.13, "C5": -0.05, "C7": -0.08, "C10": -0.11, "C12": -0.09, "C14": -0.11, "C16": -0.1, "C18": -0.11}, "work_function_eV": {"the_layer_alone": 4.58, "with_it": 3.88}, "moment_of_the_cell_μB": 0.65, "wavenumbers_cm-1": "40i 41 51 57 70 103 113 124 129 196 232 255 284 325 405 471 552 564 616 749 766 769 804 810 816 834 871 874 908 950 962 988 991 1006 1040 1044 1115 1163 1247 1278 1320 1331 1388 1405 1420 1434 1543 2980 3033 3046 3059 3112 3125 3133 3138 3142 3150", "to_the_nearest_spectators_Å": ["Ni1–H(l) 1.60", "H9–H(l) 2.37", "H9–H(l) 2.45"]}}, "notes": ["On the clean face, the reactants are still whole on both sides of the saddle, so it only changes how they're bound.", "In RPBE the reactant lies above the free molecule at this structure, so barriers and rates from that state mean little there."], "run_times": ["a search for a fragment's layers with the learned potential PET-MAD (86 atoms): 990 s on 16 vCPUs (AMD EPYC).", "anneals by molecular dynamics, and relaxations with a learned potential, and not DFT (74 atoms): 138 s on one shared H100.", "relaxations with a learned potential, and not DFT (74 atoms): 2 s on one shared H100.", "rev-vdW-DF2 relaxation of a slab in our DFT code, 5 runs (74 atoms): 25 to 63 s each on 16 vCPUs (AMD EPYC, Intel Xeon).", "rev-vdW-DF2 single point on a slab in our DFT code, with a search for lower electronic states, 4 runs (74 to 93 atoms): 30 to 305 s each on 16 vCPUs (AMD EPYC, Intel Xeon).", "a search for a fragment's poses with the learned potential PET-MAD (83 atoms): 592 s on 16 vCPUs (AMD EPYC).", "a search for a step's saddles with the learned potential PET-MAD, 3 runs (83 to 93 atoms): 1,243 to 2,215 s each on 16 vCPUs (AMD EPYC).", "a search for a fragment's poses among spectators with the learned potential PET-MAD (93 atoms): 478 s on 16 vCPUs (Intel Xeon).", "rev-vdW-DF2 search for a saddle and its ends in our DFT code, with the learned potential PET-MAD choosing the steps, 2 runs (93 atoms): 2,762 to 4,670 s each on 16 vCPUs (Intel Xeon).", "r²SCAN+rVV10 single point on a slab in our DFT code, with a search for lower electronic states, 2 runs (74 to 93 atoms): 134 to 232 s each on 16 vCPUs (AMD EPYC, Intel Xeon).", "optB88-vdW single point on a slab in our DFT code, with a search for lower electronic states, 2 runs (74 to 93 atoms): 30 to 529 s each on 16 vCPUs (AMD EPYC, Intel Xeon).", "RPBE single point on a slab in our DFT code, with a search for lower electronic states, 2 runs (74 to 93 atoms): 28 to 114 s each on 16 vCPUs (AMD EPYC).", "rev-vdW-DF2 force constants of an adsorbate by finite differences in our DFT code, 4 runs (93 atoms): 390 to 1,715 s each on 16 vCPUs (AMD EPYC, Intel Xeon)."]}